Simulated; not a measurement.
{"formula": "Mg3Al2Si3O12", "space_group": "Ia-3d", "property": "the elastic constants, and the bulk, shear and Young's moduli", "method": {"name": "small strains, starting from the crystal as relaxed in SCAN", "program": "VASP 6.6.1", "run_in": "SCAN", "as_run": ["VASP strained the relaxed crystal, in SCAN."], "in_general": "The cell is strained slightly along each independent direction, its atoms are relaxed, and the elastic constants are read from the stresses, in the ground state's own method and magnetic order. The moduli are Hill's means for a dense polycrystal at 0 K. They say how a perfect crystal gives at first, and nothing of when it yields or breaks. Our DFT code, VASP or ABINIT gives the forces and stresses, and our own scripts fit the constants to them. Outside our DFT code they also relax the atoms, and they correct VASP's stress for its cutoff."}, "notes": ["VASP strained the relaxed crystal, in SCAN."], "values": {"bulk_modulus_in_GPa": 180, "shear_modulus_in_GPa": 94, "Young's_modulus_in_GPa": 240}, "structure": {"cell": {"a": 11.415}, "sites": [["Mg", "24c", 0.125, 0, 0.25], ["Al", "16a", 0, 0, 0], ["Si", "24d", 0.375, 0, 0.25], ["O", "96h", 0.0328, 0.5508, 0.3467]], "relaxed_in": "SCAN", "starting_structure": "a measured one from the Crystallography Open Database"}, "notes_on_the_results": {"notes": ["Elastic constants in GPa (atoms relaxed under strains of about 1%): C₁₁ = 309, C₁₂ = 115, C₄₄ = 92.4.", "A polycrystal, by Hill's mean: bulk modulus 180 GPa, shear modulus 94.1 GPa, Young's modulus 240 GPa, Poisson's ratio 0.28."]}, "run_times": {"this_calculation": ["The learned potential PET-OMat, finite-difference Hessian to precondition DFT's relaxation, 3 runs (80 atoms): 13 to 17 s each on 4 vCPUs, summing to 46 s.", "VASP, SCAN relaxation in a fixed cell for the elastic constants, 3 runs (80 atoms, 3×3×3 k-mesh): from 7.9 min (2 steps) to 40 min (4 steps) on 16 vCPUs, summing to 72 min.", "Together these used 19 vCPU-hours."]}}